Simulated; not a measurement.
{"formula": "Tl2Hg3S4", "space_group": "C2/c", "property": "the band gap as a Kohn–Sham gap plus an explicit derivative discontinuity", "method": {"name": "the GLLB-SC potential, starting from the crystal as relaxed in r²SCAN+rVV10", "program": "GPAW 26.7.0", "run_in": "GLLB-SC", "in_general": "Kuisma and colleagues' potential (2010) models exact exchange, and jumps when an electron is added. It runs self-consistently on the ground state's structure, in any antiferromagnetic order, without spin–orbit coupling. Against measured gaps (Tran and Blaha's list, 2017), at measured cells, ours err by 0.35 eV without bias for 29 common s–p semiconductors. They average 0.8 eV too high for 19 wide-gap insulators, and 0.9 too low for four copper(I) compounds. GPAW gives the levels and the discontinuity, and our own scripts find the band edges. Any check in JDFTx uses pseudopotentials from an atomic solver of our own, since it can't read GPAW's files."}, "values": {"band_gap_in_GLLB-SC_in_eV": 2.59, "excess_of_the_least_direct_gap_over_the_band_gap_in_GLLB-SC_in_eV": 0.28}, "structure": {"cell": {"a": 11.538, "b": 6.734, "c": 12.999, "beta": 114.91}, "sites": [["Tl", "8f", 0.1744, 0.0786, 0.0499], ["Hg", "4e", 0, 0.125, 0.25], ["Hg", "8f", 0.059, 0.3869, 0.6527], ["S", "8f", 0.0888, 0.3516, 0.4265], ["S", "8f", 0.1804, 0.1117, 0.7556]], "relaxed_in": "r²SCAN+rVV10", "starting_structure": "a measured one from the Crystallography Open Database"}, "notes_on_the_results": {"notes": ["Band gap in GLLB-SC, by GPAW, on the structure that r²SCAN+rVV10 gave: 2.59 eV, indirect, from a point near k = (0.78, 0.36, −0.27) to Γ. The least direct gap is 2.87 eV, at Γ. Here k is in the reciprocal axes of the conventional cell.", "The Kohn–Sham levels lie 1.80 eV apart, and the derivative discontinuity raises the empty ones by 0.78 eV.", "Band gap in r²SCAN+rVV10 itself, by our DFT code in the ground state: 1.77 eV, indirect, from a point near k = (0.73, 0.4, −0.24) to Γ."]}, "run_times": {"this_calculation": ["GPAW, GLLB-SC ground state and band-edge search (18 atoms, 24 k-points): 13 min on 16 vCPUs (Intel Xeon)."]}}